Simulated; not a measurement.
{"formula": "SnS", "space_group": "Cmcm", "property": "self-trapping of a carrier as a small polaron", "of": {"carrier": "hole"}, "method": {"name": "r²SCAN+rVV10 supercell at one k-point, searched from several distortions in PBEsol, with the carrier's self-interaction avoided by taking its energy from an orbital of the distorted, neutral cell and its forces from a run with a twentieth of it", "program": "VASP 6.6.1, with our DFT code for the permittivities", "known_error": "In 34 cases in oxides and halides, of which only three were free holes, it agreed with measurement on whether a carrier traps itself."}, "notes": ["A starting distortion around a single atom was calculated for Sn and S.", "The values leave out spin–orbit coupling.", "The remaining notes are on the crystal's structure and ground state.", "A real form can lie above another if it is made at high pressure or temperature. DFT can also misrank two forms, as r²SCAN puts rutile above anatase, and hcp Co above bcc."], "caution": "Some of these results are doubtful; see the notes after them.", "structure": {"cell": {"a": 4.062, "b": 11.565, "c": 4.063}, "sites": [["Sn", "4c", 0, 0.1251, 0.25], ["S", "4c", 0, 0.3476, 0.25]], "relaxed_in": "r²SCAN+rVV10", "starting_structure": "a calculated one from the Materials Project"}, "values": {"trapping_energy_eV": 0.0}, "ground_state": {"method": "r²SCAN+rVV10", "program": "our DFT code", "energy_above_hull_meV_per_atom": 23, "magnetic_order": "none"}, "notes_on_the_results": {"notes": ["By its imaginary polar vibration the perfect crystal would distort at 0 K, and these numbers are for the undistorted form.", "The supercell has 48 atoms, and its images lie 11.6 Å apart. In that cell, at one mean-value k-point, away from Γ, VASP relaxed five starting distortions with PBEsol, in which none bound the hole, and then the likeliest of them with r²SCAN+rVV10. In r²SCAN+rVV10, at that k-point, the undistorted cell's highest filled orbital is 63% on Sn and 37% on S, counting only what lies within spheres about the atoms.", "No self-trapped hole was found. From the likeliest starting structure it spread too far to count as localised in both functionals, even when the forces that it exerts on the atoms were artificially increased. So the trapping energy is given as 0. A large polaron, wider than the cell, isn't ruled out.", "The remaining notes are on the crystal's structure and ground state.", "The crystal lies 23 meV per atom above another structure of this formula, a measured one (COD 8104281) in space group Pnma.", "In r²SCAN+rVV10, a gap as narrow as this crystal's is often half the real one, or less."]}, "run_times": {"this_property": ["Our DFT code, r²SCAN single point, 2 runs (4 atoms): 3 s (120 k-points) and 7 s (400 k-points) on 4 vCPUs (AMD EPYC).", "Our DFT code, r²SCAN single point with band energies, 4 runs (4 atoms, 240 k-points): from 5 s (bands at 10 k-points) to 8 s (bands at 239 k-points) on 4 vCPUs (AMD EPYC), summing to 25 s.", "Our DFT code, r²SCAN DFPT Γ-point phonons, permittivity and Born charges with their ground state (4 atoms, 240 k-points, 750-point k-mesh for the density and further k-points of its own for the field's response): 36 s on 16 vCPUs (AMD EPYC)."]}}